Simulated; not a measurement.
{"formula": "Mn4Fe3Al", "space_group": "Immm", "property": "relaxed structure and formation energy", "method": {"name": "r²SCAN", "program": "dft", "known_error": "On magnetic metals in our tests, it missed measured formation enthalpies by 0.08 eV per atom and volumes by 2% on average. Its competing phases and elements may have used any of our builds. Put on one zero, their energies agreed within 0.13 meV per atom in nine of ten, but about one magnetic run in fifty ended in another state."}, "notes": ["A learned potential took the relaxation's first steps, and DFT finished it. No distortion of lower symmetry was looked for, except any that an order of spins or orbitals brings, so the crystal may be unstable against one.", "The hull is built from a list of measured and predicted phases of these elements, in the same method. Most of those were relaxed by a learned potential and then loosely by DFT, which in a few left the potential's cell as it was.", "In our tests the cohesive energies of 22 transition metals missed by 0.4 eV per atom on average, and a compound carries its elements' errors in proportion.", "The states at the Fermi level are averaged over about 0.1 eV.", "A label such as Mn1 counts that element's sites, in the structure's order.", "The formation energy is relative to antiferromagnetic δ-Mn (lower in r²SCAN than its usual form), ferromagnetic bcc Fe and fcc Al.", "Our list of phases has no other structure of this formula, so none was compared.", "r²SCAN puts the magnetic metals Cr, Fe and Co too low in energy beside many of their compounds, so one that has been made can seem unstable, most of all where that element is among its competing phases. In our tests, the formation energies of CoSb, Co₂P, Zr₂Co, HfCo₂, FeGe, FeSi and Cr₃Si lay about 0.1 to 0.2 eV per atom above measured ones, but those of Pt's alloys with Cr or Fe (CrPt₃, FePt, FePt₃ and Fe₃Pt) lay about as far below.", "r²SCAN can give a metal moments that are too large, or that the real one lacks, and can choose the wrong order.", "r²SCAN's large moments on Mn made several metals' volumes over 5% too large in our tests."], "caution": "Some of these results are doubtful; see the notes after them.", "structure": {"cell": {"a": 3.295, "b": 3.97, "c": 15.578}, "sites": [["Mn", "4i", 0, 0, 0.25], ["Mn", "4j", 0.5, 0, 0.3752], ["Fe", "2a", 0, 0, 0], ["Fe", "4j", 0.5, 0, 0.1173], ["Al", "2c", 0.5, 0.5, 0]], "relaxed_in": "r²SCAN", "before_relaxation": {"source": "a calculated one from the Alexandria database", "space_group": "Immm", "cell": {"a": 3.967, "b": 3.999, "c": 11.543}, "sites": [["Mn", "4i", 0, 0, 0.2521], ["Mn", "4j", 0.5, 0, 0.3666], ["Fe", "2a", 0, 0, 0], ["Fe", "4j", 0.5, 0, 0.1268], ["Al", "2c", 0.5, 0.5, 0]]}}, "values": {"formation_energy_eV_per_atom": -0.057, "energy_above_hull_meV_per_atom": 42, "cohesive_energy_eV_per_atom": 3.87, "band_gap_eV": 0.0, "states_at_fermi_level_per_eV_per_atom": 0.53, "unenhanced_sommerfeld_coefficient_mJ_per_K2_per_mol_of_atoms": 1.25, "density_g_per_cm3": 6.75, "volume_Å3_per_atom": 12.74, "magnetic_order": "antiferromagnetic", "kind_of_order_is_decided_in_this_method": true, "net_moment_μB_per_formula_unit": 0.0, "dimensions_of_bonding": 3, "is_polar": false, "nearest_neighbours_Å": {"Fe–Fe": 2.46, "Mn–Al": 2.55, "Mn–Mn": 2.55}, "neighbours": {"Mn1": "8 Mn (2 at 2.55, 4 at 2.58 and 2 at 2.78 Å) and 4 Fe (2 at 2.64 and 2 at 2.87 Å)", "Mn2": "2 Al at 2.55 Å, 4 Mn (2 at 2.55 and 2 at 2.78 Å) and 6 Fe (4 at 2.58 and 2 at 2.78 Å) [cuboctahedron]", "Fe1": "4 Fe at 2.46 Å, 4 Al at 2.58 Å and 4 Mn at 2.78 Å [cuboctahedron]", "Fe2": "2 Fe at 2.46 Å, 8 Mn (4 at 2.58, 2 at 2.64 and 2 at 2.87 Å) and 2 Al at 2.70 Å", "Al": "4 Mn at 2.55 Å and 8 Fe (4 at 2.58 and 4 at 2.70 Å) [cuboctahedron]"}, "shortest_distances_of_other_pairs_Å": {"Al–Al": 3.3}, "lowest_mixture_of_other_formulas": [{"formula": "Fe5Al", "space_group": "C2/m", "share_of_atoms": 0.45, "formation_energy_eV_per_atom": -0.138, "structure_is_by_analogy": true}, {"formula": "Mn", "share_of_atoms": 0.35}, {"formula": "Mn3Al", "space_group": "I4/mmm", "share_of_atoms": 0.2, "formation_energy_eV_per_atom": -0.186, "structure_is_from": "our own calculations"}], "energy_above_that_mixture_meV_per_atom": 42}, "notes_on_the_results": {"notes": ["The crystal's relaxation moved far from the starting structure."]}, "run_times": {"relaxation_and_ground_state": ["The learned potential PET-OMat, first guess at the structure, which DFT may not use (8 atoms): 9 s on 4 vCPUs (AMD EPYC).", "r²SCAN single point, 4 runs (8 atoms, spin-polarised): from 5 s (120 k-points) to 32 s (480 k-points, light settings) on 4 vCPUs, summing to 68 s.", "r²SCAN single point, 11 runs (spin-polarised): from 9 s to 16 s (both of those: 16 atoms, 240 k-points, light settings) on 16 vCPUs, summing to 2.2 min.", "r²SCAN single point, 5 runs (16 atoms, spin-polarised): from 3 s (240 k-points, light settings) to 4 s (480 k-points) on one H100 GPU, summing to 16 s.", "r²SCAN relaxation (8 atoms, 400 k-points, spin-polarised, 8 steps): 18 s on 16 vCPUs (AMD EPYC).", "r²SCAN relaxation, 2 runs (16 atoms, spin-polarised): 4 s (192 k-points, 4 steps) and 9 s (225 k-points, 22 steps) on one H100 GPU.", "r²SCAN single point, 48 runs (spin-polarised): from 12 s (8 atoms, 256 k-points, light settings) to 84 s (8 atoms, 432 k-points, light settings) on 4 vCPUs (AMD EPYC), summing to 18 min.", "r²SCAN single point, 20 runs (spin-polarised): from 8 s (16 atoms, 196 k-points, light settings) to 32 s (16 atoms, 392 k-points) on 16 vCPUs (AMD EPYC), summing to 4.9 min.", "r²SCAN single point (8 atoms, 256 k-points, spin-polarised, light settings): 35 s on 4 vCPUs (AMD EPYC).", "r²SCAN relaxation, 20 runs (spin-polarised): from 10 s (8 atoms, 384 k-points, 4 steps) to 2.0 min (16 atoms, 196 k-points, 15 steps) on 16 vCPUs (AMD EPYC), summing to 11 min.", "r²SCAN single point with band energies (16 atoms, 504 k-points, bands at 216 k-points, spin-polarised): 41 s on 16 vCPUs (AMD EPYC).", "Together these used 6.4 vCPU-hours and 29 s of an H100."]}}